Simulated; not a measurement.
{"formula": "ZnSO4", "space_group": "Pnma", "property": "point defect", "of": {"defect": "interstitial O"}, "method": {"name": "HSE06 supercell at one k-point, with the atoms held where r²SCAN left them after a search in PBEsol, and corrected for its size", "program": "VASP 6.6.1, with our DFT code for the band gap and the permittivities, and pydefect 0.10.1 for the correction"}, "notes": ["VASP then ran HSE06 on six of the defect's structures and on the perfect cell, with the atoms held. Those are the states that were stable in r²SCAN or might become so, and the hybrid hasn't tested any other charge. The valence-band top is the perfect cell's highest level, moved by r²SCAN's step from its k-point to the true top, and the gap of 6.2 eV is HSE06's by our DFT code.", "Each charge's spin was chosen at a k-point that splits degenerate levels, and in PBEsol unless another came close there, so a higher one may be the true one. Only its likeliest places were calculated, so a lower one may have been missed. Only the nearest neighbours are listed, so longer bonds may be left out.", "The remaining notes are on the crystal's structure and ground state.", "The gap in r²SCAN is typically 20 to 30% too narrow, by our tests."], "caution": "Some of these results are doubtful; see the notes after them.", "values": {"host_band_gap_eV": 6.23, "stable_charges": [2, 1, 0, -2], "transition_levels": [{"charges": "+2/+1", "above_valence_band_eV": 1.11, "below_conduction_band_eV": 5.12}, {"charges": "+1/0", "above_valence_band_eV": 1.18, "below_conduction_band_eV": 5.05}, {"charges": "0/-2", "above_valence_band_eV": 3.49, "below_conduction_band_eV": 2.74}]}, "structure": {"cell": {"a": 8.615, "b": 6.678, "c": 4.763}, "sites": [["Zn", "4a", 0, 0, 0], ["S", "4c", 0.1785, 0.25, 0.4709], ["O", "4c", 0.1261, 0.25, 0.7676], ["O", "4c", 0.353, 0.25, 0.453], ["O", "8d", 0.125, 0.0663, 0.3331]], "relaxed_in": "r²SCAN", "starting_structure": "a measured one from the Crystallography Open Database"}, "ground_state": {"method": "r²SCAN", "program": "our DFT code", "energy_above_hull_meV_per_atom": 0, "magnetic_order": "none"}, "notes_on_the_results": {"notes": ["By its imaginary polar vibration the perfect crystal would distort at 0 K, and these numbers are for the undistorted form.", "Charges from +2 to −2 were calculated, in a supercell of 96 atoms whose images lie 10.9 Å apart. There, at one mean-value k-point, away from Γ, VASP relaxed 18 defect structures with PBEsol, and then, with r²SCAN, the best at each charge that the defect held. A relaxation stops, often at its first step in the second functional, once it is predicted to gain under 4 meV more in the first or 8 meV in the second, and that gain is counted. One that runs out of steps may have up to 50 meV left. The size correction (after Kumagai and Oba) uses a static permittivity taken as 9 to 59 by axis. In our DFT code's perturbation theory with r²SCAN a polar vibration is imaginary, at 43i cm⁻¹, so the crystal has no static permittivity of its own, and that vibration is taken as real and very soft.", "As the Fermi level rises through the gap, the defect's charge goes from +2 to +1, then 0, then −2. (+2/+1) lies 1.11 eV above the valence-band top and 5.12 eV below the conduction-band bottom. (+1/0) lies 1.18 eV above the valence-band top and 5.05 eV below the conduction-band bottom. (0/−2) lies 3.49 eV above the valence-band top and 2.74 eV below the conduction-band bottom. It takes more than one electron at once (negative U), and there the charge −1 lies 0.93 eV higher.", "Counting from the valence-band top, the study from r²SCAN's energies, in the same gap, has (+2/+1) at 0.97 eV; (+1/0) at 1.42 eV; (0/−2) at 3.39 eV.", "At a charge of −2, it has 1 S at 1.67 Å and 2 Zn at 2.02 Å. At a charge of 0, it has 1 O at 1.45 Å and 1 S at 1.56 Å, and one O atom has moved 0.7 Å away from it. At a charge of +1, with one unpaired electron and 81% of the atoms' spin on two O, it has 1 O at 1.34 Å. At a charge of +2, it has 2 O at 1.44 to 1.49 Å.", "At a charge of +2, HSE06 leaves a force of 1.6 eV/Å, net of any in the perfect cell, on an atom, so that state might gain up to some tenths of an eV by relaxing.", "The charge +1 is stable by only 0.03 eV, which is within this method's error, so it may not be stable at all. In the study in r²SCAN, the last hole at a charge of +2 is bound hardly more deeply, if at all, than one that traps itself in the perfect crystal, which gains 0.97 eV with its self-interaction avoided. So it may belong or pass to the host, and that charge may not be stable. HSE06 often makes so wide a gap too narrow, by a few tenths of an eV or, in the widest, by over 2 eV, so levels may lie further from one edge or both than is given, and one just inside the true gap may be missed.", "Another form of this crystal is 2 meV per atom lower, so this one may be unstable to a distortion that this supercell can't hold."], "on_the_method": {"known_error": "This sort of defect wasn't checked systematically, but donors' levels deeper than 0.1 eV were 0.3 eV from measured ones on average, and anion vacancies' 0.5 eV."}}, "run_times": {"this_property": ["Our DFT code, r²SCAN single point (24 atoms, 36 k-points): 9 s on 4 vCPUs (Intel Xeon 6975P-C).", "Our DFT code, HSE06 single point (24 atoms, 24 k-points): 26 s on 16 vCPUs (AMD EPYC).", "Our DFT code, r²SCAN single point with band energies (24 atoms, 90 k-points, bands at 4 k-points): 14 s on 4 vCPUs (Intel Xeon).", "Our DFT code, r²SCAN DFPT Γ-point phonons, permittivity and Born charges with their ground state (24 atoms, 36 k-points, further k-points of its own for the field's response): 46 s on 16 vCPUs (AMD EPYC).", "pydefect, finite-size charge corrections, 29 runs: 2 to 7 s each on 4 vCPUs, summing to 94 s.", "Its runs, timed or not, include those on the perfect crystal, and the semilocal search for the defect's structures."]}}